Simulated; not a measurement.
{"formula": "Sr2Cu(PO4)2", "space_group": "C2/m", "property": "electronic permittivity and Born charges", "method": {"name": "HSE06 perturbation theory, with the ions held, on the structure from r²SCAN, in its magnetic order and averaged over that order's domains", "program": "dft", "known_error": "In our tests of HSE06 on 15 magnetic insulators, beside four in which it gave no value or didn't finish, the electronic permittivity was typically 6% from the measured one, and no crystal's mean error was much over 10%, except in two compounds of Eu, whose values were 20 and 51% too high."}, "notes": ["The indices and the reflectance, at normal incidence, hold well below the gap and above the vibrations, and the polarisability is by Clausius and Mossotti's relation. A single permittivity is a mean over directions, and the single index and the reflectance follow from the mean electronic permittivity. The principal indices are listed lowest first, and the birefringence is their spread.", "Tensors have x along a and y in the plane of a and b, and a Born tensor is that of the atom at its site's listed position, with a row for each direction of the field. An element's sites are numbered in the structure's order.", "The structure's stability wasn't tested in HSE06.", "The remaining notes are on the crystal's structure and ground state.", "r²SCAN can choose the wrong magnetic order, or give one to a crystal that really has none."], "caution": "The crystal's structure or ground state is in some doubt; see the notes after the results.", "values": {"electronic_permittivity": 2.65, "refractive_index": 1.63, "principal_refractive_indices": [1.583, 1.641, 1.66], "birefringence": 0.077, "reflectance_below_the_gap": 0.057, "electronic_polarisability_Å3_per_formula_unit": 15.7, "electronic_permittivity_tensor": [[2.64, 0, 0.08], [0, 2.75, 0], [0.08, 0, 2.55]], "born_charges_e": [{"site": "Sr", "mean": 2.47, "tensor": [[2.6, 0, -0.05], [0, 2.21, 0], [-0.09, 0, 2.6]]}, {"site": "Cu", "mean": 1.91, "tensor": [[2.01, 0, 0.46], [0, 2.72, 0], [0.66, 0, 0.98]]}, {"site": "P", "mean": 3.26, "tensor": [[2.88, 0, 0.25], [0, 3.6, 0], [-0.11, 0, 3.3]]}, {"site": "O1", "mean": -1.65, "tensor": [[-1.67, 0, -0.43], [0, -1.61, 0], [-0.32, 0, -1.66]]}, {"site": "O2", "mean": -1.63, "tensor": [[-2.13, 0, 0.26], [0, -1.01, 0], [0.35, 0, -1.75]]}, {"site": "O3", "mean": -1.7, "tensor": [[-1.34, -0.17, -0.14], [-0.17, -2.28, -0.56], [-0.08, -0.49, -1.49]]}]}, "structure": {"cell": {"a": 11.535, "b": 5.081, "c": 6.577, "beta": 106.52}, "sites": [["Sr", "4i", 0.3287, 0, 0.2836], ["Cu", "2a", 0, 0, 0], ["P", "4i", 0.3576, 0, 0.7914], ["O", "4i", 0.2288, 0, 0.6403], ["O", "4i", 0.451, 0, 0.6696], ["O", "8j", 0.1301, 0.2547, 0.061]], "relaxed_in": "r²SCAN", "starting_structure": "a calculated one from the Materials Project"}, "ground_state": {"method": "r²SCAN", "program": "dft", "energy_above_hull_meV_per_atom": 0, "magnetic_order": "antiferromagnetic"}, "notes_on_the_results": {"notes": ["The remaining notes are on the crystal's structure and ground state.", "Without a U, the gap in r²SCAN of a compound with moments on an open d shell can be several times too narrow."]}, "run_times": {"this_property": ["HSE06 single point (26 atoms, 18 k-points, spin-polarised): 40 s on 16 vCPUs (AMD EPYC).", "HSE06 DFPT permittivity and Born charges with their ground state (26 atoms, 18 k-points, spin-polarised): 16 min on 32 vCPUs (AMD EPYC).", "Together these used 8.5 vCPU-hours."]}}